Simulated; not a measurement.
{"formula": "Nb2Pd", "space_group": "Fmmm", "property": "plasma frequency and Fermi velocity", "method": {"name": "r²SCAN", "program": "The DFT code and BoltzTraP2 26.3.1", "known_error": "In our tests on 28 metals, its plasma frequencies missed the measured ones by 13% in the median and were mostly too high, most of all in the magnets Fe and FeSn, at 1.7 and 2.6 times the measured."}, "notes": ["BoltzTraP2 interpolated the bands from 711 irreducible k-points. The sums over the Fermi surface are at 300 K, without spin–orbit coupling. The plasma frequency is Drude's, unscreened. All electrons are taken to have one mean free path λ, which isn't calculated. Correlations that make electrons heavier are left out."], "structure": {"cell": {"a": 3.603, "b": 4.281, "c": 13.051}, "sites": [["Nb", "8i", 0, 0, 0.3375], ["Pd", "4a", 0, 0, 0]], "relaxed_in": "r²SCAN", "starting_structure": "a calculated one from the Materials Project"}, "values": {"plasma_frequency_eV": 5.95, "rms_fermi_velocity_1e5_m_per_s": 5.83, "resistivity_times_mean_free_path_1e-16_ohm_m2": 8.53, "lowest_plasma_frequency_eV": 5.06, "highest_plasma_frequency_eV": 7.31, "resistivity_times_mean_free_path_along_best_axis_1e-16_ohm_m2": 5.5, "resistivity_times_mean_free_path_along_worst_axis_1e-16_ohm_m2": 12.1}, "ground_state": {"method": "r²SCAN", "program": "dft", "energy_above_hull_meV_per_atom": 0, "magnetic_order": "none"}, "notes_on_the_results": {"notes": ["The plasma frequency is 7.31 eV along a, 5.21 along c and 5.06 along b, with a root mean square of 5.95.", "The resistivity times λ is 5.50 × 10⁻¹⁶ Ω m² along a, 11.5 along b and 12.1 along c, with a harmonic mean of 8.53."]}, "run_times": {"this_property": ["r²SCAN single point with band energies, 3 runs (3 atoms, 1,125 k-points): from 10 s (bands at 255 k-points) to 11 s (bands at 711 k-points) on 4 vCPUs (AMD EPYC), summing to 31 s.", "BoltzTraP2, band interpolation and Boltzmann transport, 2 runs (3 atoms): 8 s (3 bands, 255 irreducible k-points) and 12 s (4 bands, 711 irreducible k-points) on 4 vCPUs (AMD EPYC).", "Together these used 3.4 vCPU-minutes."]}}